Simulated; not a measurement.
{"formula": "HfNbRu2", "space_group": "P4/mmm", "property": "Bader charges", "method": {"name": "r²SCAN, with Bader's analysis of the density", "program": "our DFT code", "known_error": "In our tests on over 100 crystals, our DFT code's and VASP's mean charges of an element differed by 0.01 e in the median, and by about 0.3 e at most, in perchlorates, where our DFT code's match a calculation with all the electrons."}, "notes": ["A Bader charge is not an oxidation state: in a salt it's usually smaller, and in an alloy it also counts how the atoms share the space.", "Our own script averages the atoms' charges, and gives any maximum of the density on a bond between two like atoms of a non-metal or metalloid to those atoms.", "Electrons between the atoms, as in an electride, count as an atom's unless the density has a maximum there.", "The values leave out spin–orbit coupling."], "caution": "The crystal's structure or ground state is in some doubt; see the notes after the results.", "structure": {"cell": {"a": 4.535, "c": 3.167}, "sites": [["Hf", "1a", 0, 0, 0], ["Nb", "1c", 0.5, 0.5, 0], ["Ru", "2e", 0, 0.5, 0.5]], "relaxed_in": "r²SCAN", "starting_structure": "a calculated one from the Alexandria database"}, "values": {"mean_charges_e": {"Hf": 1.56, "Nb": 1.11, "Ru": -1.34}, "mean_basin_volumes_Å3": {"Hf": 12.5, "Nb": 13.8, "Ru": 19.4}}, "ground_state": {"method": "r²SCAN", "program": "our DFT code", "energy_above_hull_meV_per_atom": 66, "magnetic_order": "ferromagnetic", "kind_of_order_is_decided_in_this_method": false}, "notes_on_the_results": {"notes": ["The remaining notes are on the crystal's structure and ground state.", "The magnetic order is undecided, since the lowest states are too close to rank with confidence. DFT often gives a metal weak moments that the real one lacks, so this one's may not be real."]}, "run_times": {"this_property": ["Our DFT code, r²SCAN single point with Bader charges (4 atoms, 3,328 k-points, spin-polarised): 2.1 min on 4 vCPUs (Intel Xeon)."]}}